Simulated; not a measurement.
{"formula": "Pd2PtBi", "space_group": "Pmma", "property": "Bader charges", "method": {"name": "r²SCAN, with Bader's analysis of the density", "program": "our DFT code", "known_error": "In our tests on over 100 crystals, our DFT code's and VASP's mean charges of an element differed by 0.01 e in the median, and by about 0.3 e at most, in perchlorates, where our DFT code's match a calculation with all the electrons."}, "notes": ["A Bader charge is not an oxidation state: in a salt it's usually smaller, and in an alloy it also counts how the atoms share the space.", "Our own script averages the atoms' charges, and gives any maximum of the density on a bond between two like atoms of a non-metal or metalloid to those atoms.", "Electrons between the atoms, as in an electride, count as an atom's unless the density has a maximum there.", "The values leave out spin–orbit coupling."], "structure": {"cell": {"a": 9.406, "b": 5.779, "c": 5.14}, "sites": [["Pd", "2a", 0, 0, 0], ["Pd", "2f", 0.25, 0.5, 0.3475], ["Pd", "4h", 0, 0.2501, 0.5], ["Pt", "4k", 0.25, 0.2472, 0.8286], ["Bi", "2b", 0, 0.5, 0], ["Bi", "2e", 0.25, 0, 0.3453]], "relaxed_in": "r²SCAN", "starting_structure": "a calculated one, made by putting other elements into a structure from the Materials Project or the Crystallography Open Database and relaxing it with the learned potential PET-OMat"}, "values": {"mean_charges_e": {"Pd": -0.16, "Pt": -0.46, "Bi": 0.79}, "mean_basin_volumes_Å3": {"Pd": 16.4, "Pt": 18.8, "Bi": 18.3}}, "ground_state": {"method": "r²SCAN", "program": "our DFT code", "energy_above_hull_meV_per_atom": 36, "magnetic_order": "none"}, "run_times": {"this_property": ["Our DFT code, r²SCAN single point with Bader charges (16 atoms, 336 k-points): 30 s on 16 vCPUs (Intel Xeon)."]}}